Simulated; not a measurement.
{"formula": "EuScO3", "space_group": "Pnma", "property": "refractive index and optical absorption", "method": {"name": "r²SCAN by independent particles, moved to HSE06's gap, without excitons, local fields, phonons or spin–orbit coupling", "program": "dft", "known_error": "We have no test on magnets, and in our tests on 54 other crystals with direct gaps over 1.2 eV, it missed the refractive index measured below the gap by 3% on average."}, "notes": ["Spin–orbit coupling, which is left out, splits a partly filled f shell, and may change the gap and this spectrum markedly.", "The onsets share the error of HSE06's gap. We have no test on trivalent europium, whose empty 4f level may set the gap, and in our tests on three chalcogenides of divalent europium, whose gaps start from 4f levels, HSE06 was 1 to 1.5 eV narrower than the measured gap.", "Coordinates of k are in the reciprocal axes of the conventional cell.", "The remaining notes are on the crystal's structure and ground state.", "r²SCAN puts Eu's filled 4f levels too high, which narrows the gap of a compound of divalent Eu or closes it, and its volume can be 5% too small. It also binds trivalent Eu too weakly, by about 0.6 eV for each Eu atom beyond its usual error, in our test against measurement.", "Beside the open 4f shell of trivalent Ce, Eu or Yb, the gap in r²SCAN usually opens at the 4f levels, and was 4 to 8 times too narrow in our tests on five oxides.", "r²SCAN can choose the wrong magnetic order, or give one to a crystal that really has none."], "caution": "Some of these results are doubtful; see the notes after them.", "values": {"refractive_index_at_long_wavelengths": 2.08, "electronic_permittivity": 4.33, "refractive_index_at_589_nm": 2.17, "refractive_index_at_589_nm_by_polarisation": {"along a": 2.13, "along b": 2.2, "along c": 2.17}, "birefringence_at_long_wavelengths": 0.038, "birefringence_at_589_nm": 0.068, "abbe_number": 13, "onset_of_direct_absorption_at_1_per_μm_eV": 3.16, "onset_above_band_gap_eV": 0.09, "onset_of_direct_absorption_at_10_per_μm_eV": 3.23, "direct_absorption_at_589_nm_per_μm": 0, "efficiency_of_an_ideal_solar_cell_0.5_μm_thick_by_direct_absorption_percent": 3.1}, "structure": {"cell": {"a": 5.744, "b": 7.932, "c": 5.545}, "sites": [["Eu", "4c", 0.0522, 0.25, 0.4929], ["Sc", "4a", 0, 0, 0], ["O", "4c", 0.4548, 0.25, 0.611], ["O", "8d", 0.1881, 0.555, 0.6868]], "relaxed_in": "r²SCAN", "starting_structure": "a calculated one from the Materials Project"}, "ground_state": {"method": "r²SCAN", "program": "dft", "energy_above_hull_meV_per_atom": 5, "magnetic_order": "ferromagnetic"}, "notes_on_the_results": {"notes": ["Every transition is moved up by 2.63 eV, which makes the least direct gap 3.11 eV, as in HSE06. The band gap in HSE06 is 3.07 eV, and without phonons nothing is absorbed between the two.", "The transition across r²SCAN's least direct gap, at a point near k = (0, 0, 0.28), is forbidden or nearly so: its Kane energy 2|p|²/m is under 0.01 eV. No transition at that point up to 3.0 eV higher has a mean Kane energy of 1 eV.", "The polarisations' onsets lie close together: their spread, from where one reaches 1 per μm to where all do, is 0.07 eV.", "Up to 10 eV, the mean ε₂, smoothed by 0.1 eV, has peaks of 3.6 at 3.4 eV and 5.4 at 9.5 eV.", "Sunlight (AM1.5G) offers 1.5 mA/cm² above the band gap of 3.07 eV, of which a film 500 nm thick on a mirror, with no reflection at its front, absorbs 1.2. With only the radiative loss of a perfect absorber with that gap, a film's efficiency would be 3.1%. That is as uncertain as the absorption near the edge.", "The shift exceeds the gap that it corrects, so the strength of the absorption near the edge is uncertain. Where that absorption is strong, the index is uncertain too, even at long wavelengths. In a magnet one shift for all transitions is crude, and those within an ion's own shell, which colour many such crystals, are missing. r²SCAN misplaces the f levels of Eu, so the transitions from or to them are unreliable.", "The remaining notes are on the crystal's structure and ground state.", "Its Eu has a moment of about 6 μB, which marks it as trivalent, or nearly so. The real trivalent ion has no moment in its ground state, since its orbital moment, which is left out here, cancels its spin. r²SCAN also puts its one empty majority-spin 4f level at or just above the Fermi level, which closes any real gap or makes it far too narrow."]}, "run_times": {"this_property": ["HSE06 single point with band energies (20 atoms, 36 k-points, bands at 9 k-points, spin-polarised): 54 s on 16 vCPUs (AMD EPYC).", "r²SCAN single point with independent-particle optics (20 atoms, 160 k-points, 80-point k-mesh for the optics, 229 bands, k·p interpolation between the k-points, spin-polarised): 89 s on 16 vCPUs (AMD EPYC).", "r²SCAN single point with independent-particle optics (20 atoms, 160 k-points, 1 k-point for the optics, 92 empty bands, spin-polarised): 69 s on 16 vCPUs (AMD EPYC).", "Together these used 57 vCPU-minutes."]}}